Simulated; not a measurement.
{"material": "amorphous Ta₀.₇Ho₀.₃O₂.₂ on GaN", "family": "amorphous insulators on GaN and silicon carbide", "design": {"channel": "GaN", "host": "Ta", "guest": "Ho", "share": 0.3, "nitrogen": 0}, "what": "one periodic stack of amorphous Ta₀.₇Ho₀.₃O₂.₂ and GaN(0001), with two interfaces", "formula": "Ga120Ho9Ta21H18N120O75", "method": "Quenched from the melt with the learned potential PET-MAD, and partly relaxed in r²SCAN (our DFT code) with the channel's inner planes held. The barriers use this stack's line-up, HSE06 edges for the channel, and dielectric-dependent PBE0 edges for the vibrating glass. The channel is two mirrored halves, whose backs are capped with hydrogen and face each other across a gap.", "check_against_measurements": {"summary": "Barriers for holes were compared with 18 photoemission values from three groups, mostly of simple oxides on GaN. A change of insulator within one group's values was 0.63 eV off, against 1.03 eV for predicting no change, but among the metal oxides alone it was hardly better than predicting no change. Barriers for electrons failed the same check (1.6 eV off, no better than no change), and oxynitrides, the interface's own dipole and the other properties are unchecked.", "properties": {"barrier for holes": {"bar": "missed, with an error in a change of 0.63 eV, where 0.5 was allowed and predicting no change gives 1.03", "least_change_taken_as_resolved": "0.65 eV"}}, "failed": {"barrier for electrons": "an error in a change of 1.63 eV, against a bar of 0.50 and 1.60 for predicting no change"}}, "known_limit": "Against 12 measured cases on GaN and SiC, ten of this method's conduction edges were within about 0.8 eV, as often high as low. MgO's was about 3 eV too low, and that of an oxide of Al and Ti 1.5 eV too high. So a change in the barrier for electrons between insulators was no better than predicting none. Where our DFT code holds a lanthanide's 4f shell in the core, it uses pslibrary's PAW files with an added f projector. That projector was set by agreement with VASP, so a repeat in VASP isn't wholly independent.", "caveats": ["The learned potential treated Ho as Y. DFT has Ho with its 4f shell in the core, so the edges leave out any 4f levels.", "By our own rule, a cell is partly crystallised if its cations' strongest Bragg peak is over half a perfect crystal's. Glassy ones have 0.15 to 0.4 of it, and some lie between.", "The hybrid's gaps of these glasses can miss those of real films by about 2 eV either way. Silica's is 9.9 eV against a measured 8.9 (Afanas'ev and Stesmans, 2000), and MgO's barriers on GaN are 2.3 eV for holes and 0.1 for electrons, against a measured 1.2 and 2.8 (Supardan and colleagues, 2019)."], "against_photoemission": "This very pair wasn't compared. In the check's Ta₂O₅ on GaN, the insulator's conduction edge over the channel's valence edge is 0.78 eV above one group's measured value, and the barrier for holes is 0.44 eV above one group's measured value. This design may miss by another amount.", "quench_ps": 13.8, "partly_crystallised": false, "strongest_bragg_peak_of_the_cations": 0.277, "barriers_ev": {"electrons": 1.364, "holes": 1.247}, "r2scan_gap_at_one_k_point_ev": 2.425, "largest_force_left_ev_angstrom": 0.101, "structure_from_learned_potential": {"lattice_angstrom": [[9.567, 5.524, 0.0], [-9.567, 5.524, 0.0], [0.0, 0.0, 45.338]], "sites_fractional": [["Ga", 0.9995, 0.5024, 0.6201], ["Ga", 0.1635, 0.8346, 0.6202], ["Ga", 0.9962, 0.9972, 0.6189], ["Ga", 0.1678, 0.3305, 0.6202], ["Ga", 0.33, 0.6621, 0.6188], ["Ga", 0.3389, 0.1699, 0.6195], ["Ga", 0.4996, 0.499, 0.6171], ["Ga", 0.6672, 0.8349, 0.6169], ["Ga", 0.5, 0.0001, 0.6184], ["Ga", 0.6689, 0.3359, 0.6166], ["Ga", 0.8308, 0.6659, 0.6192], ["Ga", 0.8336, 0.1663, 0.6183], ["N", 0.1665, 0.669, 0.6055], ["N", 0.3319, 0.9996, 0.6057], ["N", 0.1674, 0.1638, 0.6057], ["N", 0.3318, 0.4966, 0.6041], ["N", 0.4969, 0.8312, 0.6052], ["N", 0.5002, 0.3336, 0.6035], ["N", 0.6648, 0.6661, 0.604], ["N", 0.8334, 0.0006, 0.6035], ["N", 0.667, 0.1669, 0.6045], ["N", 0.8354, 0.5025, 0.6042], ["N", 0.9974, 0.8322, 0.6048], ["N", 0.0026, 0.3361, 0.6063], ["Ga", 0.1664, 0.6671, 0.5622], ["Ga", 0.3324, 0.9997, 0.5621], ["Ga", 0.1669, 0.1664, 0.5623], ["Ga", 0.3329, 0.4993, 0.5615], ["Ga", 0.4992, 0.8327, 0.5617], ["Ga", 0.4995, 0.3331, 0.561], ["Ga", 0.6668, 0.6665, 0.5613], ["Ga", 0.8339, 0.0003, 0.5611], ["Ga", 0.6669, 0.1665, 0.5614], ["Ga", 0.8342, 0.501, 0.5615], ["Ga", 0.9997, 0.8332, 0.5619], ["Ga", 0.001, 0.3343, 0.5624], ["N", 0.0, 0.5, 0.5475], ["N", 0.1667, 0.8333, 0.5475], ["N", 0.0, 0.0, 0.5475], ["N", 0.1667, 0.3333, 0.5475], ["N", 0.3333, 0.6667, 0.5475], ["N", 0.3333, 0.1667, 0.5475], ["N", 0.5, 0.5, 0.5475], ["N", 0.6667, 0.8333, 0.5475], ["N", 0.5, 0.0, 0.5475], ["N", 0.6667, 0.3333, 0.5475], ["N", 0.8333, 0.6667, 0.5475], ["N", 0.8333, 0.1667, 0.5475], ["Ga", 0.0, 0.5, 0.5043], ["Ga", 0.1667, 0.8333, 0.5043], ["Ga", 0.0, 0.0, 0.5043], ["Ga", 0.1667, 0.3333, 0.5043], ["Ga", 0.3333, 0.6667, 0.5043], ["Ga", 0.3333, 0.1667, 0.5043], ["Ga", 0.5, 0.5, 0.5043], ["Ga", 0.6667, 0.8333, 0.5043], ["Ga", 0.5, 0.0, 0.5043], ["Ga", 0.6667, 0.3333, 0.5043], ["Ga", 0.8333, 0.6667, 0.5043], ["Ga", 0.8333, 0.1667, 0.5043], ["N", 0.1667, 0.6667, 0.4902], ["N", 0.3333, 1.0, 0.4902], ["N", 0.1667, 0.1667, 0.4902], ["N", 0.3333, 0.5, 0.4902], ["N", 0.5, 0.8333, 0.4902], ["N", 0.5, 0.3333, 0.4902], ["N", 0.6667, 0.6667, 0.4902], ["N", 0.8333, 1.0, 0.4902], ["N", 0.6667, 0.1667, 0.4902], ["N", 0.8333, 0.5, 0.4902], ["N", 0.0, 0.8333, 0.4902], ["N", 1.0, 0.3333, 0.4902], ["Ga", 0.1667, 0.6667, 0.447], ["Ga", 0.3333, 1.0, 0.447], ["Ga", 0.1667, 0.1667, 0.447], ["Ga", 0.3333, 0.5, 0.447], ["Ga", 0.5, 0.8333, 0.447], ["Ga", 0.5, 0.3333, 0.447], ["Ga", 0.6667, 0.6667, 0.447], ["Ga", 0.8333, 1.0, 0.447], ["Ga", 0.6667, 0.1667, 0.447], ["Ga", 0.8333, 0.5, 0.447], ["Ga", 0.0, 0.8333, 0.447], ["Ga", 1.0, 0.3333, 0.447], ["N", 0.0, 0.5, 0.4329], ["N", 0.1667, 0.8333, 0.4329], ["N", 0.0, 0.0, 0.4329], ["N", 0.1667, 0.3333, 0.4329], ["N", 0.3333, 0.6667, 0.4329], ["N", 0.3333, 0.1667, 0.4329], ["N", 0.5, 0.5, 0.4329], ["N", 0.6667, 0.8333, 0.4329], ["N", 0.5, 0.0, 0.4329], ["N", 0.6667, 0.3333, 0.4329], ["N", 0.8333, 0.6667, 0.4329], ["N", 0.8333, 0.1667, 0.4329], ["Ga", 0.0, 0.5, 0.3897], ["Ga", 0.1667, 0.8333, 0.3897], ["Ga", 0.0, 0.0, 0.3897], ["Ga", 0.1667, 0.3333, 0.3897], ["Ga", 0.3333, 0.6667, 0.3897], ["Ga", 0.3333, 0.1667, 0.3897], ["Ga", 0.5, 0.5, 0.3897], ["Ga", 0.6667, 0.8333, 0.3897], ["Ga", 0.5, 0.0, 0.3897], ["Ga", 0.6667, 0.3333, 0.3897], ["Ga", 0.8333, 0.6667, 0.3897], ["Ga", 0.8333, 0.1667, 0.3897], ["N", 0.1667, 0.6667, 0.3756], ["N", 0.3333, 1.0, 0.3756], ["N", 0.1667, 0.1667, 0.3756], ["N", 0.3333, 0.5, 0.3756], ["N", 0.5, 0.8333, 0.3756], ["N", 0.5, 0.3333, 0.3756], ["N", 0.6667, 0.6667, 0.3756], ["N", 0.8333, 1.0, 0.3756], ["N", 0.6667, 0.1667, 0.3756], ["N", 0.8333, 0.5, 0.3756], ["N", 0.0, 0.8333, 0.3756], ["N", 1.0, 0.3333, 0.3756], ["H", 0.3333, 1.0, 0.3531], ["H", 0.1667, 0.1667, 0.3531], ["H", 0.3333, 0.5, 0.3531], ["H", 0.5, 0.8333, 0.3531], ["H", 0.6667, 0.6667, 0.3531], ["H", 0.6667, 0.1667, 0.3531], ["H", 0.8333, 0.5, 0.3531], ["H", 0.0, 0.8333, 0.3531], ["H", 1.0, 0.3333, 0.3531], ["Ga", 0.0048, 0.4976, 0.9987], ["Ga", 0.172, 0.8346, 0.0004], ["Ga", 0.0039, 0.0007, 0.0028], ["Ga", 0.1693, 0.3317, 0.0015], ["Ga", 0.3343, 0.6658, 0.0013], ["Ga", 0.335, 0.1649, 0.0001], ["Ga", 0.5063, 0.4994, 0.995], ["Ga", 0.6714, 0.8313, 0.0001], ["Ga", 0.5018, 0.9965, 0.9985], ["Ga", 0.6691, 0.3312, 0.0015], ["Ga", 0.8359, 0.6628, 0.003], ["Ga", 0.8374, 0.163, 0.9992], ["N", 0.1663, 0.6654, 0.0144], ["N", 0.3393, 0.0004, 0.0144], ["N", 0.17, 0.1662, 0.0154], ["N", 0.3393, 0.4991, 0.0124], ["N", 0.5047, 0.8322, 0.0139], ["N", 0.5013, 0.3336, 0.0131], ["N", 0.6669, 0.6629, 0.014], ["N", 0.8354, 0.9981, 0.015], ["N", 0.6694, 0.1628, 0.0129], ["N", 0.8389, 0.4972, 0.0146], ["N", 0.0038, 0.8324, 0.0145], ["N", 0.0009, 0.3308, 0.0141], ["Ga", 0.166, 0.6663, 0.0572], ["Ga", 0.3347, 0.0004, 0.0571], ["Ga", 0.1676, 0.1669, 0.0579], ["Ga", 0.3353, 0.5001, 0.0564], ["Ga", 0.501, 0.8338, 0.057], ["Ga", 0.4999, 0.3343, 0.0565], ["Ga", 0.6654, 0.6656, 0.057], ["Ga", 0.8332, 0.9998, 0.0576], ["Ga", 0.6669, 0.1654, 0.0567], ["Ga", 0.8349, 0.4994, 0.0575], ["Ga", 0.0011, 0.8334, 0.0577], ["Ga", 0.9997, 0.333, 0.0571], ["N", 0.0, 0.5, 0.0714], ["N", 0.1667, 0.8333, 0.0714], ["N", 0.0, 0.0, 0.0714], ["N", 0.1667, 0.3333, 0.0714], ["N", 0.3333, 0.6667, 0.0714], ["N", 0.3333, 0.1667, 0.0714], ["N", 0.5, 0.5, 0.0714], ["N", 0.6667, 0.8333, 0.0714], ["N", 0.5, 0.0, 0.0714], ["N", 0.6667, 0.3333, 0.0714], ["N", 0.8333, 0.6667, 0.0714], ["N", 0.8333, 0.1667, 0.0714], ["Ga", 0.0, 0.5, 0.1146], ["Ga", 0.1667, 0.8333, 0.1146], ["Ga", 0.0, 0.0, 0.1146], ["Ga", 0.1667, 0.3333, 0.1146], ["Ga", 0.3333, 0.6667, 0.1146], ["Ga", 0.3333, 0.1667, 0.1146], ["Ga", 0.5, 0.5, 0.1146], ["Ga", 0.6667, 0.8333, 0.1146], ["Ga", 0.5, 0.0, 0.1146], ["Ga", 0.6667, 0.3333, 0.1146], ["Ga", 0.8333, 0.6667, 0.1146], ["Ga", 0.8333, 0.1667, 0.1146], ["N", 0.1667, 0.6667, 0.1287], ["N", 0.3333, 1.0, 0.1287], ["N", 0.1667, 0.1667, 0.1287], ["N", 0.3333, 0.5, 0.1287], ["N", 0.5, 0.8333, 0.1287], ["N", 0.5, 0.3333, 0.1287], ["N", 0.6667, 0.6667, 0.1287], ["N", 0.8333, 1.0, 0.1287], ["N", 0.6667, 0.1667, 0.1287], ["N", 0.8333, 0.5, 0.1287], ["N", 0.0, 0.8333, 0.1287], ["N", 1.0, 0.3333, 0.1287], ["Ga", 0.1667, 0.6667, 0.1719], ["Ga", 0.3333, 1.0, 0.1719], ["Ga", 0.1667, 0.1667, 0.1719], ["Ga", 0.3333, 0.5, 0.1719], ["Ga", 0.5, 0.8333, 0.1719], ["Ga", 0.5, 0.3333, 0.1719], ["Ga", 0.6667, 0.6667, 0.1719], ["Ga", 0.8333, 1.0, 0.1719], ["Ga", 0.6667, 0.1667, 0.1719], ["Ga", 0.8333, 0.5, 0.1719], ["Ga", 0.0, 0.8333, 0.1719], ["Ga", 1.0, 0.3333, 0.1719], ["N", 0.0, 0.5, 0.186], ["N", 0.1667, 0.8333, 0.186], ["N", 0.0, 0.0, 0.186], ["N", 0.1667, 0.3333, 0.186], ["N", 0.3333, 0.6667, 0.186], ["N", 0.3333, 0.1667, 0.186], ["N", 0.5, 0.5, 0.186], ["N", 0.6667, 0.8333, 0.186], ["N", 0.5, 0.0, 0.186], ["N", 0.6667, 0.3333, 0.186], ["N", 0.8333, 0.6667, 0.186], ["N", 0.8333, 0.1667, 0.186], ["Ga", 0.0, 0.5, 0.2291], ["Ga", 0.1667, 0.8333, 0.2291], ["Ga", 0.0, 0.0, 0.2291], ["Ga", 0.1667, 0.3333, 0.2291], ["Ga", 0.3333, 0.6667, 0.2291], ["Ga", 0.3333, 0.1667, 0.2291], ["Ga", 0.5, 0.5, 0.2291], ["Ga", 0.6667, 0.8333, 0.2291], ["Ga", 0.5, 0.0, 0.2291], ["Ga", 0.6667, 0.3333, 0.2291], ["Ga", 0.8333, 0.6667, 0.2291], ["Ga", 0.8333, 0.1667, 0.2291], ["N", 0.1667, 0.6667, 0.2433], ["N", 0.3333, 1.0, 0.2433], ["N", 0.1667, 0.1667, 0.2433], ["N", 0.3333, 0.5, 0.2433], ["N", 0.5, 0.8333, 0.2433], ["N", 0.5, 0.3333, 0.2433], ["N", 0.6667, 0.6667, 0.2433], ["N", 0.8333, 1.0, 0.2433], ["N", 0.6667, 0.1667, 0.2433], ["N", 0.8333, 0.5, 0.2433], ["N", 0.0, 0.8333, 0.2433], ["N", 1.0, 0.3333, 0.2433], ["H", 0.3333, 1.0, 0.2658], ["H", 0.1667, 0.1667, 0.2658], ["H", 0.3333, 0.5, 0.2658], ["H", 0.5, 0.8333, 0.2658], ["H", 0.6667, 0.6667, 0.2658], ["H", 0.6667, 0.1667, 0.2658], ["H", 0.8333, 0.5, 0.2658], ["H", 0.0, 0.8333, 0.2658], ["H", 1.0, 0.3333, 0.2658], ["O", 0.3778, 0.1643, 0.844], ["O", 0.5784, 0.6582, 0.8667], ["O", 0.9106, 0.021, 0.7692], ["O", 0.4998, 0.9738, 0.9575], ["O", 0.9118, 0.6496, 0.7166], ["O", 0.9178, 0.7019, 0.8534], ["O", 0.1454, 0.1368, 0.9124], ["O", 0.4987, 0.6596, 0.7014], ["O", 0.1639, 0.6748, 0.8248], ["O", 0.143, 0.9755, 0.7995], ["O", 0.6494, 0.5218, 0.7068], ["Ta", 0.5257, 0.3007, 0.8669], ["O", 0.8757, 0.4599, 0.8172], ["O", 0.8329, 0.6585, 0.9617], ["O", 0.3708, 0.1965, 0.6606], ["Ta", 0.3277, 0.4924, 0.6834], ["Ta", 0.2004, 0.0071, 0.9322], ["O", 0.6069, 0.6209, 0.7576], ["Ta", 0.0207, 0.1717, 0.9363], ["O", 0.3127, 0.8091, 0.7774], ["O", 0.7277, 0.6693, 0.912], ["Ho", 0.8044, 0.8025, 0.8687], ["O", 0.2863, 0.5243, 0.837], ["O", 0.6724, 0.1181, 0.8073], ["Ta", 0.5316, 0.3469, 0.684], ["Ta", 0.7486, 0.0798, 0.8433], ["O", 0.169, 0.6929, 0.913], ["Ta", 0.6786, 0.6982, 0.6832], ["O", 0.1996, 0.3271, 0.6607], ["Ho", 0.7135, 0.8353, 0.7821], ["Ta", 0.8525, 0.0314, 0.6855], ["O", 0.7712, 0.924, 0.8322], ["Ho", 0.6713, 0.9904, 0.9268], ["O", 0.1554, 0.2005, 0.8329], ["O", 0.8348, 0.1488, 0.6581], ["Ta", 0.7119, 0.4865, 0.934], ["O", 0.0042, 0.9947, 0.961], ["Ta", 0.0386, 0.6776, 0.6856], ["Ta", 0.8526, 0.8204, 0.938], ["O", 0.5031, 0.005, 0.6589], ["Ta", 0.2676, 0.169, 0.8098], ["O", 0.9896, 0.5286, 0.6601], ["O", 0.8481, 0.1351, 0.9585], ["Ho", 0.4545, 0.5687, 0.912], ["O", 0.6583, 0.3558, 0.6563], ["O", 0.321, 0.6829, 0.9616], ["Ta", 0.551, 0.0555, 0.6976], ["Ho", 0.3602, 0.4195, 0.7553], ["O", 0.304, 0.5745, 0.7744], ["O", 0.5039, 0.5022, 0.6594], ["Ta", 0.467, 0.5238, 0.8371], ["O", 0.2279, 0.4883, 0.9081], ["O", 0.0258, 0.4847, 0.8723], ["O", 0.5164, 0.6781, 0.8107], ["O", 0.4737, 0.7907, 0.9136], ["O", 0.2116, 0.192, 0.7686], ["O", 0.7301, 0.4495, 0.765], ["Ta", 0.3381, 0.8169, 0.9344], ["O", 0.6734, 0.0345, 0.8803], ["O", 0.7961, 0.8375, 0.7085], ["O", 0.2501, 0.486, 0.7199], ["O", 0.6983, 0.03, 0.7082], ["O", 0.5608, 0.2265, 0.7094], ["O", 0.5768, 0.9088, 0.7641], ["O", 0.0008, 0.1468, 0.7076], ["Ta", 0.3283, 0.6808, 0.8088], ["O", 0.3667, 0.3386, 0.7073], ["O", 0.4553, 0.133, 0.786], ["O", 0.8124, 0.6741, 0.6595], ["O", 0.1358, 0.8366, 0.6608], ["Ho", 0.6602, 0.3181, 0.8045], ["O", 0.9252, 0.217, 0.8476], ["O", 0.4091, 0.9324, 0.7197], ["O", 0.5659, 0.3694, 0.9065], ["Ho", 0.1752, 0.125, 0.6897], ["Ho", 0.3511, 0.7197, 0.7344], ["O", 0.3081, 0.1424, 0.9603], ["O", 0.3307, 0.9821, 0.9119], ["O", 0.9889, 0.0087, 0.6596], ["O", 0.5341, 0.5096, 0.9541], ["O", 0.1974, 0.8597, 0.96], ["Ta", 0.0562, 0.499, 0.9177], ["O", 0.6844, 0.8408, 0.6576], ["O", 0.1725, 0.6823, 0.7087], ["O", 0.8661, 0.4963, 0.9151], ["Ta", 0.4848, 0.9773, 0.7883], ["O", 0.8864, 0.774, 0.7684], ["O", 0.8462, 0.9552, 0.91], ["Ta", 0.9903, 0.5863, 0.8437], ["O", 0.3802, 0.3973, 0.8713], ["O", 0.4081, 0.3801, 0.8029], ["Ho", 0.1365, 0.3383, 0.8672], ["O", 0.0166, 0.8532, 0.9174], ["O", 0.3084, 0.6158, 0.6583], ["Ta", 0.0517, 0.983, 0.7636], ["O", 0.148, 0.3006, 0.9613], ["O", 0.4572, 0.8728, 0.8234], ["O", 0.685, 0.3533, 0.9614], ["O", 0.0266, 0.4855, 0.9584], ["O", 0.6064, 0.4498, 0.8394], ["O", 0.9852, 0.2802, 0.9095], ["Ta", 0.7668, 0.6069, 0.7455], ["O", 0.6517, 0.25, 0.856], ["O", 0.1152, 0.9769, 0.7262], ["O", 0.7053, 0.8389, 0.9595]]}, "structure_after_r2scan": {"lattice_angstrom": [[9.567, 5.524, 0.0], [-9.567, 5.524, 0.0], [0.0, 0.0, 45.338]], "sites_fractional": [["Ga", 0.9987, 0.5065, 0.6204], ["Ga", 0.1626, 0.8382, 0.6203], ["Ga", 0.9955, 0.001, 0.6194], ["Ga", 0.1672, 0.3345, 0.6201], ["Ga", 0.3291, 0.6664, 0.6185], ["Ga", 0.3376, 0.1728, 0.6199], ["Ga", 0.4985, 0.5026, 0.6172], ["Ga", 0.6666, 0.8386, 0.6166], ["Ga", 0.4991, 0.003, 0.6187], ["Ga", 0.6674, 0.339, 0.6172], ["Ga", 0.8296, 0.6694, 0.6195], ["Ga", 0.8325, 0.1697, 0.6182], ["N", 0.1653, 0.6724, 0.6054], ["N", 0.3314, 0.0031, 0.6058], ["N", 0.1668, 0.1672, 0.6059], ["N", 0.3313, 0.5006, 0.6042], ["N", 0.4965, 0.8349, 0.605], ["N", 0.4989, 0.3368, 0.6038], ["N", 0.6641, 0.6693, 0.6041], ["N", 0.8333, 0.0042, 0.6035], ["N", 0.6657, 0.1703, 0.6046], ["N", 0.8338, 0.5054, 0.6045], ["N", 0.9963, 0.8357, 0.605], ["N", 0.0019, 0.3397, 0.6063], ["Ga", 0.1661, 0.6676, 0.5622], ["Ga", 0.3325, 0.0003, 0.5623], ["Ga", 0.1668, 0.1667, 0.5624], ["Ga", 0.3328, 0.4997, 0.5615], ["Ga", 0.4992, 0.8333, 0.5617], ["Ga", 0.4994, 0.3334, 0.5612], ["Ga", 0.6668, 0.6667, 0.5613], ["Ga", 0.8341, 0.0007, 0.5611], ["Ga", 0.6666, 0.167, 0.5616], ["Ga", 0.834, 0.5013, 0.5617], ["Ga", 0.9994, 0.8336, 0.5621], ["Ga", 0.0009, 0.3349, 0.5624], ["N", 0.0, 0.5, 0.5475], ["N", 0.1667, 0.8333, 0.5475], ["N", 0.0, 0.0, 0.5475], ["N", 0.1667, 0.3333, 0.5475], ["N", 0.3333, 0.6667, 0.5475], ["N", 0.3333, 0.1667, 0.5475], ["N", 0.5, 0.5, 0.5475], ["N", 0.6667, 0.8333, 0.5475], ["N", 0.5, 0.0, 0.5475], ["N", 0.6667, 0.3333, 0.5475], ["N", 0.8333, 0.6667, 0.5475], ["N", 0.8333, 0.1667, 0.5475], ["Ga", 0.0, 0.5, 0.5043], ["Ga", 0.1667, 0.8333, 0.5043], ["Ga", 0.0, 0.0, 0.5043], ["Ga", 0.1667, 0.3333, 0.5043], ["Ga", 0.3333, 0.6667, 0.5043], ["Ga", 0.3333, 0.1667, 0.5043], ["Ga", 0.5, 0.5, 0.5043], ["Ga", 0.6667, 0.8333, 0.5043], ["Ga", 0.5, 0.0, 0.5043], ["Ga", 0.6667, 0.3333, 0.5043], ["Ga", 0.8333, 0.6667, 0.5043], ["Ga", 0.8333, 0.1667, 0.5043], ["N", 0.1667, 0.6667, 0.4902], ["N", 0.3333, 1.0, 0.4902], ["N", 0.1667, 0.1667, 0.4902], ["N", 0.3333, 0.5, 0.4902], ["N", 0.5, 0.8333, 0.4902], ["N", 0.5, 0.3333, 0.4902], ["N", 0.6667, 0.6667, 0.4902], ["N", 0.8333, 1.0, 0.4902], ["N", 0.6667, 0.1667, 0.4902], ["N", 0.8333, 0.5, 0.4902], ["N", 0.0, 0.8333, 0.4902], ["N", 1.0, 0.3333, 0.4902], ["Ga", 0.1667, 0.6667, 0.447], ["Ga", 0.3333, 1.0, 0.447], ["Ga", 0.1667, 0.1667, 0.447], ["Ga", 0.3333, 0.5, 0.447], ["Ga", 0.5, 0.8333, 0.447], ["Ga", 0.5, 0.3333, 0.447], ["Ga", 0.6667, 0.6667, 0.447], ["Ga", 0.8333, 1.0, 0.447], ["Ga", 0.6667, 0.1667, 0.447], ["Ga", 0.8333, 0.5, 0.447], ["Ga", 0.0, 0.8333, 0.447], ["Ga", 1.0, 0.3333, 0.447], ["N", 0.0, 0.5, 0.4329], ["N", 0.1667, 0.8333, 0.4329], ["N", 0.0, 0.0, 0.4329], ["N", 0.1667, 0.3333, 0.4329], ["N", 0.3333, 0.6667, 0.4329], ["N", 0.3333, 0.1667, 0.4329], ["N", 0.5, 0.5, 0.4329], ["N", 0.6667, 0.8333, 0.4329], ["N", 0.5, 0.0, 0.4329], ["N", 0.6667, 0.3333, 0.4329], ["N", 0.8333, 0.6667, 0.4329], ["N", 0.8333, 0.1667, 0.4329], ["Ga", 0.0, 0.5, 0.3897], ["Ga", 0.1667, 0.8333, 0.3897], ["Ga", 0.0, 0.0, 0.3897], ["Ga", 0.1667, 0.3333, 0.3897], ["Ga", 0.3333, 0.6667, 0.3897], ["Ga", 0.3333, 0.1667, 0.3897], ["Ga", 0.5, 0.5, 0.3897], ["Ga", 0.6667, 0.8333, 0.3897], ["Ga", 0.5, 0.0, 0.3897], ["Ga", 0.6667, 0.3333, 0.3897], ["Ga", 0.8333, 0.6667, 0.3897], ["Ga", 0.8333, 0.1667, 0.3897], ["N", 0.1667, 0.6667, 0.3756], ["N", 0.3333, 1.0, 0.3756], ["N", 0.1667, 0.1667, 0.3756], ["N", 0.3333, 0.5, 0.3756], ["N", 0.5, 0.8333, 0.3756], ["N", 0.5, 0.3333, 0.3756], ["N", 0.6667, 0.6667, 0.3756], ["N", 0.8333, 1.0, 0.3756], ["N", 0.6667, 0.1667, 0.3756], ["N", 0.8333, 0.5, 0.3756], ["N", 0.0, 0.8333, 0.3756], ["N", 1.0, 0.3333, 0.3756], ["H", 0.3333, 1.0, 0.3531], ["H", 0.1667, 0.1667, 0.3531], ["H", 0.3333, 0.5, 0.3531], ["H", 0.5, 0.8333, 0.3531], ["H", 0.6667, 0.6667, 0.3531], ["H", 0.6667, 0.1667, 0.3531], ["H", 0.8333, 0.5, 0.3531], ["H", 0.0, 0.8333, 0.3531], ["H", 1.0, 0.3333, 0.3531], ["Ga", 0.0033, 0.4962, 0.9987], ["Ga", 0.1706, 0.833, 0.0007], ["Ga", 0.0021, 0.9989, 0.0024], ["Ga", 0.1674, 0.3297, 0.0012], ["Ga", 0.3329, 0.6646, 0.0013], ["Ga", 0.3338, 0.1636, 0.0001], ["Ga", 0.5041, 0.4983, 0.9947], ["Ga", 0.6703, 0.83, 1.0], ["Ga", 0.5004, 0.9952, 0.9985], ["Ga", 0.667, 0.3302, 0.0012], ["Ga", 0.8339, 0.661, 0.0027], ["Ga", 0.8362, 0.1616, 0.999], ["N", 0.165, 0.6639, 0.0146], ["N", 0.3384, 0.9992, 0.0145], ["N", 0.1685, 0.1645, 0.0153], ["N", 0.3374, 0.4975, 0.0123], ["N", 0.5037, 0.8311, 0.0139], ["N", 0.4999, 0.3329, 0.0132], ["N", 0.6654, 0.6613, 0.0139], ["N", 0.8344, 0.997, 0.015], ["N", 0.6685, 0.1622, 0.0126], ["N", 0.8373, 0.4958, 0.0144], ["N", 0.002, 0.8307, 0.0144], ["N", 0.9997, 0.3294, 0.014], ["Ga", 0.1658, 0.6661, 0.0573], ["Ga", 0.3346, 0.0003, 0.0572], ["Ga", 0.1672, 0.1666, 0.0578], ["Ga", 0.335, 0.4997, 0.0563], ["Ga", 0.5009, 0.8337, 0.0569], ["Ga", 0.4995, 0.3342, 0.0564], ["Ga", 0.6651, 0.6654, 0.0569], ["Ga", 0.833, 0.9998, 0.0575], ["Ga", 0.6668, 0.1654, 0.0565], ["Ga", 0.8345, 0.4993, 0.0574], ["Ga", 0.0006, 0.8331, 0.0576], ["Ga", 0.9995, 0.3328, 0.057], ["N", 0.0, 0.5, 0.0714], ["N", 0.1667, 0.8333, 0.0714], ["N", 0.0, 0.0, 0.0714], ["N", 0.1667, 0.3333, 0.0714], ["N", 0.3333, 0.6667, 0.0714], ["N", 0.3333, 0.1667, 0.0714], ["N", 0.5, 0.5, 0.0714], ["N", 0.6667, 0.8333, 0.0714], ["N", 0.5, 0.0, 0.0714], ["N", 0.6667, 0.3333, 0.0714], ["N", 0.8333, 0.6667, 0.0714], ["N", 0.8333, 0.1667, 0.0714], ["Ga", 0.0, 0.5, 0.1146], ["Ga", 0.1667, 0.8333, 0.1146], ["Ga", 0.0, 0.0, 0.1146], ["Ga", 0.1667, 0.3333, 0.1146], ["Ga", 0.3333, 0.6667, 0.1146], ["Ga", 0.3333, 0.1667, 0.1146], ["Ga", 0.5, 0.5, 0.1146], ["Ga", 0.6667, 0.8333, 0.1146], ["Ga", 0.5, 0.0, 0.1146], ["Ga", 0.6667, 0.3333, 0.1146], ["Ga", 0.8333, 0.6667, 0.1146], ["Ga", 0.8333, 0.1667, 0.1146], ["N", 0.1667, 0.6667, 0.1287], ["N", 0.3333, 1.0, 0.1287], ["N", 0.1667, 0.1667, 0.1287], ["N", 0.3333, 0.5, 0.1287], ["N", 0.5, 0.8333, 0.1287], ["N", 0.5, 0.3333, 0.1287], ["N", 0.6667, 0.6667, 0.1287], ["N", 0.8333, 1.0, 0.1287], ["N", 0.6667, 0.1667, 0.1287], ["N", 0.8333, 0.5, 0.1287], ["N", 0.0, 0.8333, 0.1287], ["N", 1.0, 0.3333, 0.1287], ["Ga", 0.1667, 0.6667, 0.1719], ["Ga", 0.3333, 1.0, 0.1719], ["Ga", 0.1667, 0.1667, 0.1719], ["Ga", 0.3333, 0.5, 0.1719], ["Ga", 0.5, 0.8333, 0.1719], ["Ga", 0.5, 0.3333, 0.1719], ["Ga", 0.6667, 0.6667, 0.1719], ["Ga", 0.8333, 1.0, 0.1719], ["Ga", 0.6667, 0.1667, 0.1719], ["Ga", 0.8333, 0.5, 0.1719], ["Ga", 0.0, 0.8333, 0.1719], ["Ga", 1.0, 0.3333, 0.1719], ["N", 0.0, 0.5, 0.186], ["N", 0.1667, 0.8333, 0.186], ["N", 0.0, 0.0, 0.186], ["N", 0.1667, 0.3333, 0.186], ["N", 0.3333, 0.6667, 0.186], ["N", 0.3333, 0.1667, 0.186], ["N", 0.5, 0.5, 0.186], ["N", 0.6667, 0.8333, 0.186], ["N", 0.5, 0.0, 0.186], ["N", 0.6667, 0.3333, 0.186], ["N", 0.8333, 0.6667, 0.186], ["N", 0.8333, 0.1667, 0.186], ["Ga", 0.0, 0.5, 0.2291], ["Ga", 0.1667, 0.8333, 0.2291], ["Ga", 0.0, 0.0, 0.2291], ["Ga", 0.1667, 0.3333, 0.2291], ["Ga", 0.3333, 0.6667, 0.2291], ["Ga", 0.3333, 0.1667, 0.2291], ["Ga", 0.5, 0.5, 0.2291], ["Ga", 0.6667, 0.8333, 0.2291], ["Ga", 0.5, 0.0, 0.2291], ["Ga", 0.6667, 0.3333, 0.2291], ["Ga", 0.8333, 0.6667, 0.2291], ["Ga", 0.8333, 0.1667, 0.2291], ["N", 0.1667, 0.6667, 0.2433], ["N", 0.3333, 1.0, 0.2433], ["N", 0.1667, 0.1667, 0.2433], ["N", 0.3333, 0.5, 0.2433], ["N", 0.5, 0.8333, 0.2433], ["N", 0.5, 0.3333, 0.2433], ["N", 0.6667, 0.6667, 0.2433], ["N", 0.8333, 1.0, 0.2433], ["N", 0.6667, 0.1667, 0.2433], ["N", 0.8333, 0.5, 0.2433], ["N", 0.0, 0.8333, 0.2433], ["N", 1.0, 0.3333, 0.2433], ["H", 0.3333, 1.0, 0.2658], ["H", 0.1667, 0.1667, 0.2658], ["H", 0.3333, 0.5, 0.2658], ["H", 0.5, 0.8333, 0.2658], ["H", 0.6667, 0.6667, 0.2658], ["H", 0.6667, 0.1667, 0.2658], ["H", 0.8333, 0.5, 0.2658], ["H", 0.0, 0.8333, 0.2658], ["H", 1.0, 0.3333, 0.2658], ["O", 0.3582, 0.1634, 0.8443], ["O", 0.5702, 0.6569, 0.8665], ["O", 0.8963, 0.0283, 0.7681], ["O", 0.4981, 0.9714, 0.9575], ["O", 0.9051, 0.6599, 0.7167], ["O", 0.9051, 0.706, 0.854], ["O", 0.1424, 0.1321, 0.9127], ["O", 0.4962, 0.6698, 0.7011], ["O", 0.1523, 0.6768, 0.8246], ["O", 0.1302, 0.9842, 0.7982], ["O", 0.6433, 0.5291, 0.707], ["Ta", 0.5134, 0.2955, 0.8658], ["O", 0.8633, 0.4612, 0.8191], ["O", 0.8255, 0.6549, 0.9614], ["O", 0.3652, 0.2029, 0.6611], ["Ta", 0.3257, 0.5028, 0.6831], ["Ta", 0.1971, 0.0048, 0.9326], ["O", 0.5979, 0.6268, 0.7577], ["Ta", 0.0173, 0.1697, 0.9358], ["O", 0.3019, 0.8128, 0.7771], ["O", 0.7223, 0.6677, 0.9114], ["Ho", 0.7905, 0.8082, 0.868], ["O", 0.2773, 0.5279, 0.8368], ["O", 0.6636, 0.1225, 0.8051], ["Ta", 0.5262, 0.353, 0.6844], ["Ta", 0.7313, 0.0853, 0.8436], ["O", 0.1637, 0.6906, 0.9139], ["Ta", 0.6756, 0.7058, 0.6833], ["O", 0.1972, 0.3363, 0.6606], ["Ho", 0.7037, 0.8433, 0.7823], ["Ta", 0.8479, 0.0395, 0.6858], ["O", 0.7557, 0.9296, 0.8316], ["Ho", 0.6673, 0.9856, 0.9273], ["O", 0.1457, 0.2111, 0.8318], ["O", 0.828, 0.1542, 0.6581], ["Ta", 0.7013, 0.4835, 0.9335], ["O", 0.0011, 0.9922, 0.9609], ["Ta", 0.0329, 0.6861, 0.6856], ["Ta", 0.8488, 0.8165, 0.9373], ["O", 0.4985, 0.0087, 0.6591], ["Ta", 0.2568, 0.1755, 0.8092], ["O", 0.9871, 0.5374, 0.6601], ["O", 0.8449, 0.1328, 0.9583], ["Ho", 0.4455, 0.5653, 0.9111], ["O", 0.6522, 0.3601, 0.6568], ["O", 0.3179, 0.6804, 0.9618], ["Ta", 0.547, 0.063, 0.6975], ["Ho", 0.354, 0.4288, 0.755], ["O", 0.2968, 0.58, 0.7744], ["O", 0.5005, 0.5097, 0.6595], ["Ta", 0.456, 0.5243, 0.8368], ["O", 0.222, 0.4894, 0.907], ["O", 0.0177, 0.4892, 0.8725], ["O", 0.5058, 0.6822, 0.8111], ["O", 0.47, 0.7871, 0.9139], ["O", 0.2011, 0.2022, 0.7678], ["O", 0.7263, 0.4596, 0.7656], ["Ta", 0.335, 0.8145, 0.9345], ["O", 0.665, 0.0298, 0.8811], ["O", 0.791, 0.848, 0.7084], ["O", 0.2483, 0.497, 0.7197], ["O", 0.6955, 0.0408, 0.7086], ["O", 0.5545, 0.2331, 0.7099], ["O", 0.5626, 0.9067, 0.7637], ["O", 0.9968, 0.1583, 0.7074], ["Ta", 0.3192, 0.6865, 0.8087], ["O", 0.3617, 0.3475, 0.7075], ["O", 0.4439, 0.1391, 0.7867], ["O", 0.8101, 0.681, 0.6597], ["O", 0.1334, 0.8438, 0.6607], ["Ho", 0.6541, 0.3224, 0.8035], ["O", 0.9086, 0.2193, 0.8481], ["O", 0.4073, 0.9405, 0.7202], ["O", 0.5586, 0.3674, 0.9052], ["Ho", 0.1704, 0.1381, 0.6898], ["Ho", 0.3437, 0.7265, 0.7347], ["O", 0.3064, 0.1409, 0.9605], ["O", 0.3264, 0.9782, 0.9122], ["O", 0.9864, 0.0174, 0.66], ["O", 0.5275, 0.5086, 0.9535], ["O", 0.1951, 0.8573, 0.9604], ["Ta", 0.0484, 0.4971, 0.9178], ["O", 0.6813, 0.8463, 0.6573], ["O", 0.1664, 0.6912, 0.709], ["O", 0.8574, 0.4918, 0.9157], ["Ta", 0.474, 0.9826, 0.7874], ["O", 0.877, 0.7847, 0.768], ["O", 0.8424, 0.9532, 0.9097], ["Ta", 0.9802, 0.5921, 0.8444], ["O", 0.3702, 0.3995, 0.871], ["O", 0.3992, 0.3851, 0.8022], ["Ho", 0.1249, 0.3456, 0.866], ["O", 0.0144, 0.8485, 0.9182], ["O", 0.3067, 0.6262, 0.6582], ["Ta", 0.0404, 0.9951, 0.7624], ["O", 0.1442, 0.297, 0.9611], ["O", 0.4469, 0.8809, 0.8229], ["O", 0.6737, 0.3515, 0.9612], ["O", 0.0204, 0.4822, 0.9585], ["O", 0.5937, 0.4439, 0.8386], ["O", 0.9828, 0.2801, 0.9092], ["Ta", 0.7598, 0.6154, 0.7457], ["O", 0.6324, 0.2341, 0.8544], ["O", 0.1052, 0.9862, 0.7253], ["O", 0.7032, 0.8379, 0.9594]]}, "definitions": "The barrier for holes is the channel's valence edge less the insulator's, and that for electrons is the insulator's conduction edge less the channel's. By our own rule, the glass's valence edge passes over one filled level for every 20 anions, which in oxides usually puts it 0.2 to 0.7 eV under the highest, and with nitrogen can put it further. Its conduction edge passes over up to as many empty levels that are spread over fewer than ten atoms.", "run_times": ["r²SCAN and HSE06 on the channel's crystal in our DFT code (4 atoms): 11 s on 16 vCPUs (Intel Xeon).", "melt, quench and vibrations of the glass with PET-MAD, 6 runs (96 atoms): 1,197 to 1,975 s each on 4 vCPUs (AMD EPYC).", "r²SCAN relaxation of the glass in our DFT code, 6 runs (96 atoms): 202 to 640 s each on 16 vCPUs (AMD EPYC, Intel Xeon).", "levels of the glass in our DFT code, once with HSE06 and twice with dielectric-dependent PBE0, 6 runs (96 atoms): 179 to 404 s each on 16 vCPUs (AMD EPYC, Intel Xeon).", "melt and quench of the insulator on the channel with PET-MAD, 10 runs (273 atoms): 1,028 to 1,624 s each on 16 vCPUs (AMD EPYC).", "r²SCAN relaxation of the stack in our DFT code, 10 runs (363 atoms): 304 to 874 s each on 16 vCPUs (AMD EPYC, Intel Xeon)."]}